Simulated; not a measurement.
{"material": "amorphous SiO₂/largely crystalline HfO₂ with an oxide layer of 50% In and 50% Sr", "family": "dipole layers between amorphous silica and largely crystalline hafnia", "design": {"dopant": "Sr", "codopant": "In", "share": 50}, "added_cations_1e14_per_cm2": {"In": 3.63, "Sr": 3.63}, "method": "Learned potentials made this structure. NEP89 quenched the two films, and PET-MAD relaxed them, and then, with every mass set to 25 u, melted the middle of the stack at 5000 K, held it at 3200 K for 4.5 ps, cooled it to 1400 K in 9 ps and then to 100 K, and relaxed it. r²SCAN at 500 eV (PAW, Γ point, dipole correction) then relaxed it for up to 12 steps, towards 0.12 eV/Å. Atoms tagged 0 stayed where the potentials put them, and those tagged 2 moved as one body. The undoped stacks' and crystalline oxides' values were calculated beforehand in the DFT code, with the same PAW files. A threshold shift is the vacuum step of a blank, which is the same stack with a layer of HfO₂, less this stack's.", "check_against_measurements": "This method missed its check: for six elements, differences between mean shifts were 0.32 V off, where 0.25 was allowed and predicting no change gives 0.44. That supports a large change's direction, and not its size. The other quantities are unchecked. No measured shift was compared for In. Measured with Sr alone, in other stacks: the most negative of five caps of unknown dose (Kirsch et al., Applied Physics Letters, 2008), whose shifts were 0.25 to 0.6 V in size (Sivasubramani et al., VLSI Symposium 2007).", "limits": "There is no silicon channel, gate metal or fixed charge, and the layer was put at the interface by hand. The potentials have no explicit long-range electrostatics. PET-MAD's energies favour large dipoles more than r²SCAN's do, so it probably exaggerates differences between layers. The slab's free faces can set its gap. The melt's height is fixed by an assumed volume for each oxide, which the added thickness mostly repeats.", "note": "This is one small glass. Its step scatters from glass to glass by 0.6 to 1.2 V, depending on the layer, so only the mean of many is a prediction. A state's shares are as the DFT code divides it among the atoms, and another division would give other shares.", "zero_of_the_shifts": "The blank only adds HfO₂ to HfO₂, which should shift nothing, yet its vacuum step lies 0.26 ± 0.05 V from that of the stack with no layer, for an unknown cause. So the zero of these shifts is unsure by about that much, and those from the blank were mostly more negative than the measured ones.", "threshold_shift_of_all_cells_V": {"mean": -0.814, "standard_error": 0.07, "cells": 127, "mean_from_the_stack_with_no_layer": -0.549}, "r2SCAN": {"vacuum_step_hafnia_less_silica_eV": -0.583, "slab_gap_eV": 3.807, "highest_filled_state_shares": {"O": 0.95, "Si": 0.01, "Hf": 0.01, "In": 0.03, "Sr": 0.01}, "lowest_empty_state_shares": {"O": 0.59, "Si": 0.04, "Hf": 0.07, "In": 0.28, "Sr": 0.03}, "threshold_shift_V": -0.835, "largest_force_left_eV_per_angstrom": 0.11, "dopants": {"In": {"effective_coordination_number": 4.74, "oxygen_bond_angstrom": 2.128, "share_of_its_oxygens_on_Si": 0.5, "share_of_its_oxygens_on_Hf": 0.5}, "Sr": {"effective_coordination_number": 4.36, "oxygen_bond_angstrom": 2.489, "share_of_its_oxygens_on_Si": 0.73, "share_of_its_oxygens_on_Hf": 0.2}}, "Si_O_Si_bridges": 42, "oxygens_on_one_Si": 13, "O_O_bonds": 0}, "structure_from_the_learned_potentials": {"cell_angstrom": [10.5, 10.5, 29.0], "elements": "O O O O O O Si O O O O O Si Si O O Si O O Si O O Si Si O O O Si O Si Si O O O O O Si O O O Si O O Si Si Si O Si Si Si Si Si O O Si Si O O O O O Si O O Si O O O O O O O Hf O Hf Hf O Hf Hf Hf O Hf O O O O O O O Hf Hf O Hf Hf O O O O Hf O O O Hf O O O O Hf O O O O O Hf O O O Hf Hf Hf O Hf O O O Hf Hf O O O O O O O O O O Hf Hf O O O Hf O O O In O Sr Sr In In Sr O In O Sr O O O O O", "tags": "110111010000111101000011111101010110011010100010111110011111100110000001211121212222122121212111212211212112111221112111122221221122122221211122111111111111111111", "positions_angstrom": [[8.785, 4.076, 11.098], [3.159, 9.653, 13.021], [5.738, 10.232, 6.269], [0.796, 3.801, 10.259], [10.487, 9.685, 18.36], [4.304, 1.205, 10.808], [6.43, 6.566, 7.497], [0.191, 3.523, 12.869], [1.25, 0.537, 7.382], [0.655, 1.933, 5.262], [3.642, 8.702, 6.707], [6.142, 5.999, 9.019], [5.204, 4.378, 11.902], [5.234, 7.056, 10.187], [10.06, 1.305, 9.059], [6.68, 7.467, 14.877], [0.728, 7.141, 7.898], [2.353, 1.89, 9.276], [9.621, 7.134, 5.351], [8.644, 1.46, 8.236], [10.139, 5.967, 7.655], [3.02, 0.403, 5.589], [0.759, 1.942, 13.02], [8.381, 0.642, 12.654], [8.113, 7.014, 12.773], [7.97, 1.567, 11.398], [9.412, 7.976, 10.733], [3.287, 8.345, 16.9], [0.461, 9.756, 5.156], [8.146, 6.976, 14.422], [0.999, 1.764, 8.418], [4.737, 5.716, 11.069], [2.16, 6.698, 7.246], [1.025, 7.075, 9.481], [6.272, 3.544, 11.029], [4.944, 6.432, 6.783], [1.363, 0.512, 5.765], [7.766, 2.56, 9.058], [8.045, 9.6, 12.226], [7.773, 0.113, 8.01], [3.387, 0.634, 9.602], [8.379, 9.39, 5.84], [10.021, 0.896, 12.854], [7.14, 9.61, 6.897], [4.124, 10.233, 6.646], [3.674, 7.267, 7.418], [4.251, 1.68, 13.562], [10.28, 2.947, 6.246], [0.362, 7.296, 10.967], [8.011, 8.106, 11.585], [2.914, 8.966, 11.598], [7.712, 2.95, 10.635], [6.868, 4.478, 18.077], [0.056, 8.493, 7.302], [9.87, 8.713, 5.85], [3.612, 1.943, 12.127], [1.517, 8.091, 11.76], [4.257, 8.055, 11.337], [8.456, 5.454, 14.913], [1.4, 1.825, 14.5], [7.556, 1.012, 13.956], [9.252, 5.818, 6.299], [8.962, 2.128, 6.784], [6.652, 7.798, 10.735], [10.359, 4.308, 11.402], [9.746, 4.379, 5.655], [3.961, 7.389, 9.013], [6.796, 8.162, 7.56], [7.65, 5.815, 6.704], [4.055, 0.388, 8.14], [0.745, 3.134, 7.562], [2.646, 9.844, 10.215], [5.166, 6.685, 22.314], [8.607, 4.212, 20.002], [5.168, 0.566, 18.277], [8.567, 5.672, 18.594], [5.166, 2.801, 23.787], [6.841, 8.409, 19.693], [3.416, 4.097, 23.417], [1.685, 0.435, 18.559], [1.666, 2.802, 23.789], [6.917, 9.348, 23.414], [10.416, 0.318, 22.028], [6.916, 2.848, 21.832], [9.322, 7.979, 14.948], [5.168, 8.054, 23.785], [5.166, 10.494, 23.839], [5.564, 4.723, 13.403], [3.414, 2.847, 21.832], [1.452, 5.608, 17.947], [3.416, 9.348, 23.414], [8.606, 9.409, 19.918], [6.914, 4.098, 23.417], [10.368, 3.099, 19.658], [6.852, 9.739, 18.073], [3.447, 4.776, 18.144], [3.416, 0.32, 22.025], [5.207, 1.726, 20.107], [8.664, 6.684, 22.315], [10.42, 8.098, 21.828], [3.331, 1.733, 18.298], [8.677, 1.68, 20.122], [10.416, 9.345, 23.416], [1.59, 1.741, 20.188], [3.417, 5.57, 22.028], [1.82, 7.653, 16.95], [10.181, 4.498, 18.043], [1.666, 6.684, 22.312], [9.005, 10.408, 16.468], [1.569, 4.227, 19.658], [6.951, 1.728, 18.136], [8.666, 8.053, 23.786], [8.666, 10.494, 23.844], [6.886, 3.039, 19.691], [3.903, 8.688, 15.487], [3.331, 9.626, 17.984], [10.417, 2.845, 21.835], [8.602, 0.346, 18.47], [10.459, 8.233, 19.75], [3.347, 3.204, 19.68], [5.092, 9.52, 19.847], [5.167, 1.434, 22.314], [3.417, 8.097, 21.83], [1.666, 5.243, 23.84], [5.166, 5.244, 23.841], [5.245, 5.676, 18.574], [1.666, 1.434, 22.316], [8.667, 2.803, 23.79], [9.193, 2.873, 15.474], [5.161, 4.23, 19.981], [8.662, 5.243, 23.843], [6.915, 5.57, 22.027], [1.697, 6.958, 19.927], [6.92, 8.098, 21.829], [1.666, 8.052, 23.784], [6.918, 0.322, 22.027], [1.667, 10.493, 23.842], [3.442, 8.336, 19.769], [10.415, 4.098, 23.419], [1.493, 10.44, 16.324], [5.115, 6.933, 20.205], [8.742, 6.899, 20.216], [8.668, 1.435, 22.318], [10.414, 5.57, 22.029], [4.114, 7.343, 17.905], [1.782, 9.514, 20.033], [3.271, 0.316, 14.871], [0.171, 5.878, 11.74], [6.843, 9.768, 15.49], [4.67, 7.114, 13.68], [10.413, 1.35, 15.92], [10.484, 8.68, 16.44], [2.792, 4.604, 9.613], [6.94, 6.972, 18.293], [10.27, 4.518, 15.084], [4.93, 0.691, 16.282], [6.819, 3.121, 14.921], [1.992, 1.678, 12.011], [10.477, 1.707, 18.126], [3.779, 3.545, 11.733], [1.396, 5.149, 16.032], [10.108, 7.044, 18.038]]}, "structure_after_r2SCAN": {"cell_angstrom": [10.5, 10.5, 29.0], "elements": "O O O O O O Si O O O O O Si Si O O Si O O Si O O Si Si O O O Si O Si Si O O O O O Si O O O Si O O Si Si Si O Si Si Si Si Si O O Si Si O O O O O Si O O Si O O O O O O O Hf O Hf Hf O Hf Hf Hf O Hf O O O O O O O Hf Hf O Hf Hf O O O O Hf O O O Hf O O O O Hf O O O O O Hf O O O Hf Hf Hf O Hf O O O Hf Hf O O O O O O O O O O Hf Hf O O O Hf O O O In O Sr Sr In In Sr O In O Sr O O O O O", "tags": "110111010000111101000011111101010110011010100010111110011111100110000001211121212222122121212111212211212112111221112111122221221122122221211122111111111111111111", "positions_angstrom": [[8.696, 4.051, 11.02], [2.982, 9.748, 12.881], [5.738, 10.232, 6.269], [0.732, 3.789, 10.2], [10.212, 9.374, 18.086], [4.234, 1.116, 10.826], [6.43, 6.566, 7.497], [0.055, 3.458, 12.773], [1.25, 0.537, 7.382], [0.655, 1.933, 5.262], [3.642, 8.702, 6.707], [6.142, 5.999, 9.019], [5.136, 4.281, 11.824], [5.18, 7.034, 10.164], [10.056, 1.305, 9.056], [6.541, 7.303, 14.689], [0.728, 7.141, 7.898], [2.352, 1.88, 9.266], [9.621, 7.134, 5.351], [8.644, 1.46, 8.236], [10.139, 5.967, 7.655], [3.02, 0.403, 5.589], [0.642, 1.891, 12.938], [8.272, 0.578, 12.544], [7.872, 6.849, 12.528], [7.941, 1.485, 11.25], [9.31, 7.91, 10.622], [3.032, 8.049, 16.63], [0.461, 9.756, 5.156], [7.967, 6.757, 14.177], [0.999, 1.764, 8.418], [4.727, 5.667, 11.032], [2.16, 6.698, 7.246], [1.008, 7.046, 9.479], [6.192, 3.445, 10.952], [4.944, 6.432, 6.783], [1.363, 0.512, 5.765], [7.728, 2.576, 8.98], [7.991, 9.512, 12.165], [7.773, 0.113, 8.01], [3.348, 0.59, 9.586], [8.379, 9.39, 5.84], [9.906, 0.828, 12.805], [7.14, 9.61, 6.897], [4.124, 10.233, 6.646], [3.674, 7.267, 7.418], [4.078, 1.688, 13.544], [10.28, 2.947, 6.246], [0.263, 7.265, 10.93], [7.896, 8.055, 11.456], [2.796, 8.927, 11.536], [7.65, 2.906, 10.563], [6.582, 4.138, 17.745], [0.056, 8.493, 7.302], [9.87, 8.713, 5.85], [3.492, 1.903, 12.088], [1.379, 8.092, 11.74], [4.113, 7.964, 11.351], [8.222, 5.226, 14.661], [1.232, 1.787, 14.43], [7.37, 0.942, 13.79], [9.252, 5.818, 6.299], [8.962, 2.128, 6.784], [6.516, 7.927, 10.599], [10.266, 4.281, 11.327], [9.746, 4.379, 5.655], [3.961, 7.389, 9.013], [6.796, 8.162, 7.56], [7.65, 5.815, 6.704], [4.055, 0.388, 8.14], [0.745, 3.134, 7.562], [2.578, 9.778, 10.121], [4.885, 6.346, 22.019], [8.316, 3.889, 19.692], [4.904, 0.232, 18.048], [8.296, 5.351, 18.286], [4.884, 2.462, 23.492], [6.568, 8.071, 19.402], [3.134, 3.758, 23.122], [1.412, 0.121, 18.285], [1.385, 2.463, 23.495], [6.636, 9.009, 23.12], [10.135, -0.021, 21.734], [6.634, 2.508, 21.538], [9.247, 7.676, 14.59], [4.887, 7.714, 23.49], [4.884, 10.154, 23.544], [5.45, 4.574, 13.341], [3.133, 2.507, 21.537], [1.207, 5.305, 17.719], [3.135, 9.008, 23.12], [8.334, 9.077, 19.631], [6.632, 3.758, 23.122], [10.098, 2.783, 19.379], [6.579, 9.41, 17.793], [3.187, 4.441, 17.88], [3.135, -0.02, 21.73], [4.935, 1.398, 19.821], [8.383, 6.344, 22.02], [10.138, 7.759, 21.534], [3.061, 1.414, 18.024], [8.401, 1.351, 19.832], [10.135, 9.006, 23.121], [1.314, 1.416, 19.902], [3.136, 5.231, 21.733], [1.556, 7.387, 16.711], [9.944, 4.199, 17.792], [1.384, 6.344, 22.018], [8.755, 10.111, 16.184], [1.31, 3.902, 19.404], [6.688, 1.401, 17.847], [8.385, 7.713, 23.491], [8.384, 10.155, 23.549], [6.62, 2.716, 19.396], [3.641, 8.427, 15.229], [3.081, 9.32, 17.718], [10.136, 2.506, 21.54], [8.329, 0.017, 18.193], [10.172, 7.909, 19.459], [3.082, 2.881, 19.4], [4.818, 9.183, 19.581], [4.886, 1.095, 22.02], [3.136, 7.758, 21.535], [1.384, 4.904, 23.545], [4.884, 4.904, 23.547], [4.973, 5.342, 18.295], [1.385, 1.094, 22.022], [8.386, 2.464, 23.495], [8.95, 2.691, 15.359], [4.907, 3.902, 19.701], [8.381, 4.904, 23.548], [6.633, 5.23, 21.732], [1.426, 6.626, 19.635], [6.638, 7.759, 21.534], [1.384, 7.713, 23.489], [6.637, -0.018, 21.732], [1.386, 10.154, 23.548], [3.162, 8.001, 19.488], [10.134, 3.758, 23.124], [1.232, 10.201, 16.066], [4.833, 6.601, 19.915], [8.459, 6.566, 19.916], [8.387, 1.096, 22.023], [10.132, 5.231, 21.734], [3.851, 7.017, 17.612], [1.51, 9.182, 19.742], [3.044, 0.214, 14.755], [0.075, 5.844, 11.693], [6.587, 9.62, 15.181], [4.515, 6.853, 13.577], [10.13, 1.104, 15.663], [10.266, 8.413, 16.152], [2.713, 4.606, 9.548], [6.66, 6.64, 18.008], [10.037, 4.311, 14.906], [4.696, 0.427, 16.06], [6.574, 2.951, 14.899], [1.87, 1.668, 11.922], [10.203, 1.395, 17.861], [3.693, 3.49, 11.614], [1.202, 4.876, 15.811], [9.827, 6.739, 17.751]]}, "run_times": ["melt and quench of 2 cells with the learned potential PET-MAD, 64 runs (162 atoms): 3,182 to 5,678 s each on 4 vCPUs (AMD EPYC, Intel Xeon).", "r²SCAN relaxation, 128 runs (162 atoms): 132 to 921 s each on 16 vCPUs (AMD EPYC, Intel Xeon).", "HSE06 single point, 4 runs (162 atoms): 503 to 770 s each on 16 vCPUs (AMD EPYC)."]}